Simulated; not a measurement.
{"formula": "YPt3As", "space_group": "I4mm", "property": "optical response and colour of a metal", "method": {"name": "r²SCAN", "program": "dft", "known_error": "In our tests on 21 metals, its reflectance near 633 nm missed the measured one by 4 percentage points in the median, but by 19 to 28 in copper, TiN and AuAl₂, and in an earlier test by 38 in VN."}, "notes": ["The spectrum is that of independent particles, without local fields or spin–orbit coupling. The free electrons' damping isn't calculated, but taken as 0.1 eV. The transitions between bands are smeared by 0.1 eV, and their lifetimes, which would smooth peaks and dips, are left out.", "A reflectance is a flat surface's at normal incidence, and the colour is that of its mirror reflection in daylight. They and ε are means over polarisations. The film is free-standing and has that mean ε, and the sunlight is AM1.5G. The sphere is far smaller than the wavelength, and a value for a range is a mean over photon energy. The dip is the lowest clear local minimum from 390 to 750 nm, and its place is only rough.", "The lowest plasmon is taken as the first energy at which ε₁ rises through zero with an ε₂ under 2, or under 5 if that zero is sharp. The strongest peak of energy loss can lie far higher. Over 8 eV ε₁ often grazes zero, so the plasmon can be many eV wide, and another zero could have counted. Its energy hasn't been tested against measurement."], "values": {"unscreened_plasma_energy_of_free_electrons_eV": 3.88, "polarisation_of_plasmon_and_onset": "none, as they are those of the mean ε", "lowest_plasmon_eV": 14.58, "interband_onset_eV": null, "reflectance_percent": {"450 nm": 52, "550 nm": 45, "633 nm": 55, "650 nm": 58}, "permittivity_at_633_nm": {"ε1": -3.4, "ε2": 16}, "dip_in_reflectance": {"wavelength_nm": 570, "reflectance_percent": 44}, "interband_ε2": {"0.5 eV": 26, "0.75 eV": 27, "1 eV": 36, "1.25 eV": 30, "1.5 eV": 28, "2 eV": 15, "3 eV": 13, "5 eV": 7.5}, "plasmonic_quality_−ε1/ε2_at_633_nm": 0.21, "colour_CIELAB": {"L*": 74, "a*": 4, "b*": -4, "C*": 6}, "sunlight_absorbed_by_an_opaque_piece_percent": 45, "daylight_through_a_10_nm_film_percent": 28, "width_of_hyperbolic_range_eV": 0.0, "absorption_of_a_small_sphere_in_water_um2_per_um3": {"400 to 700 nm": 15, "700 to 1350 nm": 4.6}, "mean_interband_ε2_from_800_to_2500_nm": 30}, "structure": {"cell": {"a": 4.028, "c": 11.259}, "sites": [["Y", "2a", 0, 0, 0], ["Pt", "2a", 0, 0, 0.4208], ["Pt", "4b", 0, 0.5, 0.2532], ["As", "2a", 0, 0, 0.6281]], "relaxed_in": "r²SCAN", "starting_structure": "a guess, made by putting other elements into a known structure and scaling its cell"}, "ground_state": {"method": "r²SCAN", "program": "dft", "energy_above_hull_meV_per_atom": 68, "magnetic_order": "none"}, "notes_on_the_results": {"notes": ["The free electrons' plasma energy is 3.88 eV (3.8 across c and 4.0 along c). The mean ε₁ first rises through zero at 0.64 eV, but with an ε₂ of 30 that is too damped to count as a plasmon. The lowest zero that is sharp, or has little loss, is the plasmon at 14.58 eV.", "Up to 8 eV, the mean ε₂ of the transitions between bands has local peaks of 39 at 0.9 eV and 20 at 2.5 eV. It is already over 1 at 0.3 eV, the lowest energy that is looked at, so no onset is given. A clear window, in which it stays under 1 just above the plasmon, is looked for only where the plasmon lies under 5 eV.", "At 633 nm, by axis, ε is −6.0 + 16i across c and 1.9 + 17i along c. Depending on the polarisation, it reflects 59% across c and 49% along c, a contrast of 10 points.", "Between 0.5 and 5 eV, a small sphere of it in water absorbs with its most prominent peak at 2.05 eV, where its cross-section for each volume is 15 μm² per μm³ and ε is −1.5 + 12i for the polarisation that absorbs most. By 5 eV that cross-section has risen further, to 63. The sphere's plasmon needs ε₁ near −3.5 and a small ε₂.", "From 6.75 eV to 7.96 eV, ε₁ is negative for one polarisation and positive for another, and that is the widest of several such stretches. But to count as hyperbolic it has to be larger in size than ε₂ in both, and no such range is 0.05 eV wide. Within that stretch it comes nearest at 7.25 eV, where ε is 1.4 + 5.1i across c and −1.7 + 6.2i along c."]}, "run_times": {"this_property": ["r²SCAN single point with independent-particle optics (5 atoms, 800 k-points, 400-point k-mesh for the optics, 89 bands, k·p interpolation between the k-points): 60 s on 4 vCPUs (AMD EPYC)."]}}